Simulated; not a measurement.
{"material": "amorphous SiO₂/largely crystalline HfO₂ with an oxide layer of 75% Ta and 25% Cs", "family": "dipole layers between amorphous silica and largely crystalline hafnia", "design": {"dopant": "Ta", "codopant": "Cs", "share": 25}, "added_cations_1e14_per_cm2": {"Cs": 1.81, "Ta": 5.44}, "method": "Learned potentials made this structure. NEP89 quenched the two films, and PET-MAD relaxed them, and then, with every mass set to 25 u, melted the middle of the stack at 5000 K, held it at 3200 K for 4.5 ps, cooled it to 1400 K in 9 ps and then to 100 K, and relaxed it. r²SCAN at 500 eV (PAW, Γ point, dipole correction) then relaxed it for up to 12 steps, towards 0.12 eV/Å. Atoms tagged 0 stayed where the potentials put them, and those tagged 2 moved as one body. The undoped stacks' and crystalline oxides' values were calculated beforehand in the DFT code, with the same PAW files. A threshold shift is the vacuum step of a blank, which is the same stack with a layer of HfO₂, less this stack's.", "check_against_measurements": "This method missed its check: for six elements, differences between mean shifts were 0.32 V off, where 0.25 was allowed and predicting no change gives 0.44. That supports a large change's direction, and not its size. The other quantities are unchecked. No measured shift was compared for Cs.", "limits": "There is no silicon channel, gate metal or fixed charge, and the layer was put at the interface by hand. The potentials have no explicit long-range electrostatics. PET-MAD's energies favour large dipoles more than r²SCAN's do, so it probably exaggerates differences between layers. The slab's free faces can set its gap. The melt's height is fixed by an assumed volume for each oxide, which the added thickness mostly repeats.", "note": "This is one small glass. Its step scatters from glass to glass by 0.6 to 1.2 V, depending on the layer, so only the mean of many is a prediction. A state's shares are as the DFT code divides it among the atoms, and another division would give other shares.", "zero_of_the_shifts": "The blank only adds HfO₂ to HfO₂, which should shift nothing, yet its vacuum step lies 0.26 ± 0.05 V from that of the stack with no layer, for an unknown cause. So the zero of these shifts is unsure by about that much, and those from the blank were mostly more negative than the measured ones.", "threshold_shift_of_all_cells_V": {"mean": -0.837, "standard_error": 0.093, "cells": 128, "mean_from_the_stack_with_no_layer": -0.572}, "r2SCAN": {"vacuum_step_hafnia_less_silica_eV": -1.587, "slab_gap_eV": 3.006, "highest_filled_state_shares": {"Si": 0.06, "O": 0.9, "Hf": 0.0, "Ta": 0.0, "Cs": 0.04}, "lowest_empty_state_shares": {"Si": 0.0, "O": 0.35, "Hf": 0.13, "Ta": 0.52, "Cs": 0.0}, "threshold_shift_V": -0.495, "largest_force_left_eV_per_angstrom": 0.05, "dopants": {"Cs": {"effective_coordination_number": 7.0, "oxygen_bond_angstrom": 3.187, "share_of_its_oxygens_on_Si": 0.67, "share_of_its_oxygens_on_Hf": 0.2}, "Ta": {"effective_coordination_number": 5.35, "oxygen_bond_angstrom": 1.963, "share_of_its_oxygens_on_Si": 0.15, "share_of_its_oxygens_on_Hf": 0.69}}, "Si_O_Si_bridges": 45, "oxygens_on_one_Si": 6, "O_O_bonds": 0}, "structure_from_the_learned_potentials": {"cell_angstrom": [10.5, 10.5, 30.0], "elements": "Si Si Si O O Si O Si O O O O O Si O Si O Si O O O Si O O Si O O O O O Si Si Si O Si Si O Si O O O O Si O Si O O O O O Si Si O O O Si Si O O O Si O O Si O O O O O O O O Hf O O O Hf O O O O O O O O O O O Hf Hf O O O O Hf O Hf Hf Hf Hf Hf O O O O Hf O Hf O Hf Hf O O O O Hf O O Hf O Hf Hf Hf O O Hf Hf O Hf Hf O O O O Hf O O O O O O O O O O O O Ta O O O O O Ta Ta Ta O O O O O O O O Cs Cs Ta Ta", "tags": "100000100111101010100010000011111100110000011010001111111110111101101000122212212212222111111221112121211212122211211122211221112212212111221221111111111111111111111111", "positions_angstrom": [[4.793, 6.397, 11.866], [4.351, 6.326, 8.877], [2.448, 8.462, 8.028], [2.838, 4.144, 6.188], [7.627, 9.33, 5.33], [5.653, 1.527, 7.778], [5.169, 0.77, 9.082], [7.677, 0.293, 6.025], [6.146, 0.677, 6.458], [9.62, 4.179, 14.284], [8.395, 7.336, 12.296], [4.033, 6.52, 10.44], [5.089, 7.844, 12.553], [7.079, 5.138, 6.13], [9.498, 9.73, 12.465], [1.261, 4.443, 6.438], [2.181, 4.575, 10.533], [0.442, 7.311, 6.379], [4.482, 9.421, 10.751], [1.574, 8.473, 6.645], [0.241, 3.421, 5.637], [9.214, 2.897, 5.953], [8.58, 4.775, 11.982], [8.537, 1.519, 5.294], [8.112, 7.9, 5.96], [5.745, 7.101, 8.719], [7.882, 7.853, 7.581], [10.353, 6.924, 7.83], [10.338, 3.465, 10.26], [0.782, 1.461, 11.643], [0.039, 7.491, 9.358], [9.912, 2.08, 11.001], [7.788, 6.066, 11.529], [0.225, 6.078, 10.133], [7.291, 6.694, 8.57], [4.309, 4.074, 6.867], [7.099, 9.189, 11.164], [8.685, 8.795, 11.532], [3.362, 9.729, 8.376], [4.557, 2.524, 7.179], [8.149, 4.062, 5.569], [8.451, 0.153, 7.443], [8.473, 1.536, 8.311], [9.476, 8.441, 10.105], [3.936, 10.474, 9.681], [7.405, 5.312, 7.722], [1.428, 8.351, 9.304], [3.285, 7.091, 7.942], [7.002, 2.208, 8.381], [9.685, 7.836, 5.526], [5.646, 9.232, 11.851], [8.587, 3.678, 13.149], [7.974, 6.337, 9.95], [3.748, 5.443, 12.655], [8.984, 2.335, 12.328], [0.674, 4.541, 14.579], [2.38, 1.476, 11.87], [9.111, 1.279, 9.814], [4.248, 0.939, 17.515], [4.376, 4.826, 8.301], [2.559, 4.456, 12.111], [6.226, 5.692, 11.749], [3.006, 2.923, 12.256], [0.788, 4.619, 9.676], [0.984, 4.418, 8.058], [2.932, 0.969, 10.43], [2.964, 0.609, 13.12], [9.368, 2.627, 7.551], [0.866, 5.963, 15.423], [7.318, 6.586, 5.396], [1.026, 5.926, 5.8], [5.529, 4.662, 5.941], [1.261, 9.883, 20.627], [3.775, 6.346, 22.883], [6.262, 1.099, 24.643], [3.775, 9.845, 22.885], [8.426, 4.436, 18.49], [6.304, 6.346, 22.686], [1.057, 6.342, 22.707], [7.662, 2.595, 18.88], [6.261, 4.597, 24.64], [3.462, 1.092, 24.703], [5.097, 0.979, 20.888], [8.702, 8.094, 24.706], [1.016, 4.592, 24.663], [6.262, 8.102, 24.636], [9.031, 2.839, 22.891], [1.26, 3.27, 15.385], [9.192, 8.242, 19.158], [3.646, 8.082, 19.392], [7.122, 6.132, 18.425], [0.08, 4.613, 21.2], [2.441, 4.697, 20.251], [6.304, 9.853, 22.682], [2.314, 6.343, 24.286], [2.678, 9.901, 19.123], [1.027, 6.332, 20.58], [5.644, 6.63, 17.096], [10.149, 1.09, 23.186], [0.749, 2.9, 17.288], [7.555, 9.844, 24.271], [10.315, 8.075, 20.962], [1.058, 9.844, 22.705], [10.001, 1.403, 17.355], [2.063, 4.724, 17.59], [2.313, 2.841, 24.286], [4.744, 2.883, 19.281], [10.146, 4.59, 23.189], [7.945, 9.901, 18.895], [7.554, 6.343, 24.273], [2.313, 9.843, 24.287], [9.031, 9.842, 22.889], [10.415, 9.854, 19.157], [5.159, 9.722, 18.995], [6.306, 2.842, 22.683], [1.173, 2.96, 20.609], [10.002, 4.593, 17.142], [7.607, 7.929, 20.477], [7.554, 2.84, 24.272], [3.462, 8.093, 24.702], [4.893, 4.595, 23.167], [6.468, 2.843, 20.56], [6.318, 6.21, 20.506], [1.059, 2.837, 22.704], [3.777, 2.844, 22.887], [9.142, 1.114, 19.247], [6.608, 9.781, 20.502], [2.333, 8.044, 20.908], [4.892, 8.097, 23.165], [4.894, 1.095, 23.166], [7.621, 1.051, 20.817], [1.018, 8.094, 24.663], [8.7, 4.59, 24.704], [6.021, 0.306, 15.588], [10.147, 8.093, 23.188], [5.235, 4.577, 21.116], [10.401, 1.149, 20.981], [4.572, 6.147, 19.08], [1.018, 1.095, 24.663], [8.704, 1.09, 24.705], [9.944, 6.122, 19.141], [9.032, 6.342, 22.894], [3.461, 4.594, 24.701], [5.09, 8.03, 20.945], [4.79, 2.549, 14.833], [5.91, 5.831, 15.236], [7.356, 3.931, 16.712], [3.596, 4.368, 18.64], [1.807, 7.026, 18.66], [4.74, 4.564, 17.074], [3.732, 9.892, 15.391], [7.647, 4.6, 20.431], [1.33, 4.796, 13.104], [0.557, 6.267, 17.336], [3.812, 1.04, 19.367], [5.055, 9.748, 16.859], [10.222, 3.094, 19.204], [2.427, 1.198, 20.8], [5.606, 10.449, 12.935], [7.163, 3.556, 13.925], [9.935, 7.754, 17.221], [4.083, 7.992, 17.293], [2.356, 2.507, 18.674], [6.481, 8.436, 16.755], [8.838, 10.041, 15.245], [1.526, 8.312, 13.094], [4.563, 0.725, 14.32], [6.061, 3.978, 15.44]]}, "structure_after_r2SCAN": {"cell_angstrom": [10.5, 10.5, 30.0], "elements": "Si Si Si O O Si O Si O O O O O Si O Si O Si O O O Si O O Si O O O O O Si Si Si O Si Si O Si O O O O Si O Si O O O O O Si Si O O O Si Si O O O Si O O Si O O O O O O O O Hf O O O Hf O O O O O O O O O O O Hf Hf O O O O Hf O Hf Hf Hf Hf Hf O O O O Hf O Hf O Hf Hf O O O O Hf O O Hf O Hf Hf Hf O O Hf Hf O Hf Hf O O O O Hf O O O O O O O O O O O O Ta O O O O O Ta Ta Ta O O O O O O O O Cs Cs Ta Ta", "tags": "100000100111101010100010000011111100110000011010001111111110111101101000122212212212222111111221112121211212122211211122211221112212212111221221111111111111111111111111", "positions_angstrom": [[4.666, 6.238, 11.848], [4.351, 6.326, 8.877], [2.448, 8.462, 8.028], [2.838, 4.144, 6.188], [7.627, 9.33, 5.33], [5.653, 1.527, 7.778], [5.174, 0.776, 9.093], [7.677, 0.293, 6.025], [6.146, 0.677, 6.458], [9.38, 3.886, 14.154], [8.377, 7.051, 12.321], [3.937, 6.446, 10.422], [4.975, 7.679, 12.547], [7.079, 5.138, 6.13], [9.469, 9.442, 12.574], [1.261, 4.443, 6.438], [2.171, 4.321, 10.527], [0.442, 7.311, 6.379], [4.56, 9.285, 10.652], [1.574, 8.473, 6.645], [0.241, 3.421, 5.637], [9.214, 2.897, 5.953], [8.328, 4.472, 11.879], [8.537, 1.519, 5.294], [8.112, 7.9, 5.96], [5.745, 7.101, 8.719], [7.882, 7.853, 7.581], [10.353, 6.924, 7.83], [10.281, 3.396, 10.243], [0.758, 1.37, 11.602], [0.085, 7.416, 9.371], [9.899, 1.975, 10.948], [7.683, 5.859, 11.488], [0.314, 6.001, 10.138], [7.291, 6.694, 8.57], [4.309, 4.074, 6.867], [7.102, 8.92, 11.203], [8.682, 8.536, 11.594], [3.362, 9.729, 8.376], [4.557, 2.524, 7.179], [8.149, 4.062, 5.569], [8.451, 0.153, 7.443], [8.473, 1.536, 8.311], [9.488, 8.282, 10.166], [3.984, 10.409, 9.677], [7.405, 5.312, 7.722], [1.433, 8.328, 9.309], [3.285, 7.091, 7.942], [7.002, 2.208, 8.381], [9.685, 7.836, 5.526], [5.625, 9.009, 11.817], [8.358, 3.358, 13.031], [7.938, 6.248, 9.947], [3.618, 5.27, 12.624], [8.888, 2.074, 12.217], [0.46, 4.038, 14.462], [2.341, 1.27, 11.882], [9.138, 1.173, 9.756], [3.652, 0.134, 17.339], [4.376, 4.826, 8.301], [2.507, 4.181, 12.107], [6.1, 5.562, 11.68], [3.042, 2.678, 12.299], [0.79, 4.513, 9.675], [0.984, 4.418, 8.058], [2.933, 0.814, 10.455], [2.807, 0.28, 13.082], [9.368, 2.627, 7.551], [0.671, 5.401, 15.378], [7.318, 6.586, 5.396], [1.026, 5.926, 5.8], [5.529, 4.662, 5.941], [0.824, 9.114, 20.48], [3.35, 5.588, 22.733], [5.837, 0.342, 24.492], [3.35, 9.088, 22.734], [8.092, 3.726, 18.395], [5.88, 5.589, 22.535], [0.632, 5.584, 22.556], [7.302, 1.875, 18.737], [5.836, 3.84, 24.489], [3.038, 0.334, 24.553], [4.677, 0.24, 20.757], [8.277, 7.336, 24.555], [0.592, 3.835, 24.512], [5.837, 7.345, 24.485], [8.606, 2.081, 22.74], [0.917, 2.682, 15.216], [8.75, 7.487, 19.036], [3.23, 7.353, 19.282], [6.766, 5.448, 18.338], [-0.337, 3.857, 21.052], [2.041, 3.97, 20.125], [5.879, 9.095, 22.531], [1.889, 5.585, 24.136], [2.256, 9.138, 19.028], [0.631, 5.574, 20.456], [5.262, 5.949, 17.015], [9.724, 0.333, 23.035], [0.395, 2.215, 17.112], [7.13, 9.086, 24.12], [9.904, 7.339, 20.821], [0.634, 9.086, 22.554], [9.669, 0.698, 17.203], [1.705, 4.007, 17.493], [1.888, 2.084, 24.135], [4.384, 2.093, 19.086], [9.721, 3.833, 23.038], [7.536, 9.171, 18.766], [7.13, 5.586, 24.122], [1.889, 9.086, 24.136], [8.606, 9.084, 22.738], [10.0, 9.089, 18.994], [4.744, 9.04, 18.861], [5.881, 2.084, 22.532], [0.774, 2.229, 20.455], [9.654, 3.91, 16.99], [7.188, 7.205, 20.37], [7.129, 2.082, 24.121], [3.037, 7.335, 24.552], [4.468, 3.838, 23.016], [6.076, 2.088, 20.402], [5.913, 5.468, 20.372], [0.634, 2.08, 22.553], [3.352, 2.087, 22.736], [8.756, 0.372, 19.072], [6.195, 9.059, 20.37], [1.93, 7.286, 20.802], [4.467, 7.339, 23.014], [4.469, 0.338, 23.015], [7.216, 0.32, 20.672], [0.593, 7.337, 24.512], [8.276, 3.832, 24.553], [5.718, -0.271, 15.672], [9.722, 7.336, 23.038], [4.802, 3.817, 20.936], [9.985, 0.41, 20.808], [4.185, 5.443, 18.963], [0.593, 0.337, 24.512], [8.279, 0.332, 24.554], [9.551, 5.382, 19.039], [8.607, 5.585, 22.743], [3.036, 3.837, 24.55], [4.682, 7.307, 20.805], [4.532, 1.997, 14.82], [5.54, 5.238, 15.144], [7.05, 3.299, 16.605], [3.246, 3.632, 18.517], [1.411, 6.322, 18.554], [4.403, 3.878, 16.984], [3.539, 9.167, 15.125], [7.233, 3.857, 20.305], [1.213, 4.378, 13.056], [0.183, 5.58, 17.233], [3.377, 0.299, 19.227], [4.661, 9.033, 16.74], [9.852, 2.39, 19.028], [2.01, 0.458, 20.649], [5.569, 10.208, 12.92], [6.932, 3.108, 13.777], [9.5, 7.012, 17.109], [3.677, 7.285, 17.164], [1.978, 1.799, 18.549], [6.101, 7.736, 16.673], [8.473, 9.261, 15.228], [1.405, 7.923, 13.185], [4.379, 0.182, 14.294], [5.802, 3.4, 15.299]]}, "run_times": ["melt and quench of 2 cells with the learned potential PET-MAD, 64 runs (168 atoms): 2,110 to 6,771 s each on 4 vCPUs (AMD EPYC, Intel Xeon).", "r²SCAN relaxation, 128 runs (168 atoms): 144 to 1,174 s each on 16 vCPUs (AMD EPYC, Intel Xeon).", "HSE06 single point, 4 runs (168 atoms): 467 to 1,101 s each on 16 vCPUs (AMD EPYC)."]}